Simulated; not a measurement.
{"formula": "TlNp2F8", "space_group": "C2/m", "property": "plasma frequency and Fermi velocity", "method": {"name": "r²SCAN+U (U = 1 eV on Np)", "program": "The DFT code and BoltzTraP2 26.3.1", "known_error": "In our tests on 28 metals, its plasma frequencies missed the measured ones by 13% in the median and were mostly too high, most of all in the magnets Fe and FeSn, at 1.7 and 2.6 times the measured."}, "notes": ["BoltzTraP2 interpolated the bands from 882 irreducible k-points. The sums over the Fermi surface are at 300 K, without spin–orbit coupling, averaged over magnetic domains. The plasma frequency is Drude's, unscreened. All electrons are taken to have one mean free path λ, which isn't calculated. Correlations that make electrons heavier are left out.", "In reality an actinide's 5f bands are much changed by spin–orbit coupling and by correlation, which are left out, so these figures are only a rough guide wherever those bands reach the Fermi level.", "These figures depend on the U, and this method can leave a real Mott insulator metallic.", "These are the figures of the magnetic order that is given, and can change much with that order.", "The remaining notes are on the crystal's structure and ground state.", "The ground state's moments on neptunium are the spins alone, without the orbital moments that spin–orbit coupling brings. The real moments on neptunium, and their order, may be quite different, or they may vanish.", "r²SCAN+U can choose the wrong magnetic order, or give one to a crystal that really has none."], "caution": "Some of these results are doubtful; see the notes after them.", "values": {"plasma_frequency_eV": 0.28, "rms_fermi_velocity_1e5_m_per_s": 0.24, "resistivity_times_mean_free_path_1e-16_ohm_m2": 161, "lowest_plasma_frequency_eV": 0.19, "highest_plasma_frequency_eV": 0.32, "resistivity_times_mean_free_path_along_best_axis_1e-16_ohm_m2": 124, "resistivity_times_mean_free_path_along_worst_axis_1e-16_ohm_m2": 330}, "structure": {"cell": {"a": 7.199, "b": 11.028, "c": 4.465, "beta": 99.32}, "sites": [["Tl", "2a", 0, 0, 0], ["Np", "4h", 0, 0.3235, 0.5], ["F", "4g", 0, 0.2643, 0], ["F", "4i", 0.4, 0, 0.2345], ["F", "8j", 0.1912, 0.1465, 0.5722]], "relaxed_in": "r²SCAN+U (U = 1 eV on Np)", "starting_structure": "a calculated one from the Alexandria database"}, "ground_state": {"method": "r²SCAN+U", "program": "dft", "energy_above_hull_meV_per_atom": 30, "magnetic_order": "antiferromagnetic", "kind_of_order_is_decided_in_this_method": false}, "notes_on_the_results": {"notes": ["The plasma frequency is 0.32 eV at 10° from c, 0.30 along b and 0.19 at 10° from the normal to the bc plane, with a root mean square of 0.28. On their own k-mesh, these sums have 0.84 states per eV and atom at the Fermi level.", "The resistivity times λ is 124 × 10⁻¹⁶ Ω m² at 6° from c, 134 along b and 330 at 6° from the normal to the bc plane, with a harmonic mean of 161.", "A plasma frequency under 0.2 eV may be mostly the k-mesh's noise.", "The remaining notes are on the crystal's structure and ground state.", "The magnetic order is undecided, since the lowest states are too close to rank with confidence.", "An order of the f orbitals strains the crystal by up to 0.9% and shifts atoms by up to 0.07 Å, which is averaged out in the structure that is given.", "The ground state's Fermi level lies less than 0.1 eV above a gap of about 1.0 eV, with 2 electrons between them for every 22 atoms, and about 0.1 eV below a gap of about 1.6 eV, with 2 holes between them for every 22 atoms.", "The crystal comes out as a metal with its U, which suits insulators: a U favours moments, and an order of charges or orbitals that would open a gap can be missed."]}, "run_times": {"this_property": ["r²SCAN+U single point with band energies, 5 runs (22 atoms, 312 k-points, spin-polarised): from 3.4 min (bands at 322 k-points) to 7.3 min (bands at 121 k-points) on 16 vCPUs, summing to 25 min.", "BoltzTraP2, band interpolation and Boltzmann transport, 3 runs (22 atoms, 4 bands): from 2 s (322 irreducible k-points) to 5 s (882 irreducible k-points) on 4 vCPUs (Intel Xeon), summing to 10 s.", "Together these used 6.8 vCPU-hours."]}}